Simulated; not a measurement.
{"formula": "YZnSi", "space_group": "I4_1md", "property": "electric field gradients and quadrupole couplings", "method": {"name": "r²SCAN", "program": "dft", "known_error": "In our tests on 74 crystals, 83 quadrupole couplings of various elements lay typically 10% from the measured ones, and within 25% four times in five, though small ones can be far off."}, "notes": ["The gradients are for atoms at rest. Vzz is the tensor's principal value of largest size. A coupling is the size of eQVzz/h, for the isotope's tabulated quadrupole moment Q (Stone, IAEA, INDC(NDS)-0833, 2021)."], "caution": "Some of these results are doubtful; see the notes after them.", "values": {"sites": {"Y": {"Vzz_1e21_V_per_m2": 0.57, "asymmetry": 0.56}, "Zn": {"Vzz_1e21_V_per_m2": 2.79, "asymmetry": 0.13, "Vzz_axis": "at right angles to c", "isotope": "67Zn", "quadrupole_coupling_size_MHz": 8.22, "highest_NQR_line_MHz": 2.46}, "Si": {"Vzz_1e21_V_per_m2": -0.57, "asymmetry": 0.26}}}, "structure": {"cell": {"a": 4.07, "c": 14.209}, "sites": [["Y", "4a", 0, 0, 0], ["Zn", "4a", 0, 0, 0.4173], ["Si", "4a", 0, 0, 0.583]], "relaxed_in": "r²SCAN", "starting_structure": "a calculated one from the Alexandria database"}, "ground_state": {"method": "r²SCAN", "program": "dft", "energy_above_hull_meV_per_atom": 14, "magnetic_order": "none"}, "notes_on_the_results": {"notes": ["Among the atoms of Zn, Vzz lies along 2 different directions.", "At Y and Si, a coarser mesh of k-points may change the gradient by up to a quarter, or by 0.04 × 10²¹ V/m² where it is small.", "The remaining notes are on the crystal's structure and ground state.", "The crystal lies 14 meV per atom above another structure of this formula, one built by analogy with a form of YZnGe, in space group P6_3/mmc."]}, "run_times": {"this_property": ["r²SCAN single point with electric field gradients (6 atoms, 3,200 k-points): 16 s on 16 vCPUs (Intel Xeon).", "r²SCAN single point with electric field gradients (6 atoms, 1,728 k-points): 41 s on 4 vCPUs (Intel Xeon).", "Together these used 7.0 vCPU-minutes."]}}